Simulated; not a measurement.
{"formula": "Cu3P11", "space_group": "Cm", "property": "band gap", "method": {"name": "HSE06, without phonons or spin–orbit coupling, but for the values that name the coupling", "program": "dft", "known_error": "In our tests on 80 compounds of Cu or Ag, HSE06 missed the measured gap by 0.35 eV on average, and was usually too narrow."}, "notes": ["HSE06's band edges were sought on its k-mesh, at points where the ground state's bands lie at or near their edges, and where its own levels pointed to a narrower gap. So a place that symmetry doesn't fix is usually taken from those bands, and is only rough.", "Coordinates of k are in the reciprocal axes of the conventional cell."], "values": {"band_gap_eV": 1.39, "gap_type": "indirect", "valence_top_at": "Γ", "conduction_bottom_at": "near k = (0.16, 0, −0.39)", "least_direct_gap_eV": 1.79, "least_direct_gap_at": "Γ", "band_gap_with_spin_orbit_eV": 1.39}, "structure": {"cell": {"a": 12.616, "b": 7.239, "c": 6.336, "beta": 119.44}, "sites": [["Cu", "2a", 0, 0, 0], ["Cu", "2a", 0.2878, 0, 0.5656], ["Cu", "2a", 0.5789, 0, 0.3892], ["P", "2a", 0.0808, 0, 0.4247], ["P", "2a", 0.4724, 0, 0.9547], ["P", "2a", 0.7988, 0, 0.6075], ["P", "4b", 0.018, 0.2535, 0.5199], ["P", "4b", 0.0679, 0.2624, 0.9092], ["P", "4b", 0.2573, 0.3433, 0.0419], ["P", "4b", 0.3245, 0.2651, 0.4191]], "relaxed_in": "r²SCAN", "starting_structure": "a calculated one from the Open Quantum Materials Database"}, "ground_state": {"method": "r²SCAN", "program": "dft", "energy_above_hull_meV_per_atom": 22, "band_gap_eV": 0.89, "magnetic_order": "none"}, "notes_on_the_results": {"notes": ["Spin–orbit coupling doesn't change the gap in r²SCAN on this structure, and so is taken not to change HSE06's."]}, "run_times": {"this_property": ["HSE06 single point with band energies (14 atoms, 75 k-points, bands at 7 k-points): 52 s on 16 vCPUs (AMD EPYC).", "r²SCAN+SOC single point with band energies (14 atoms, 72 k-points, with a search for the band edges over many further k-points): 50 s on 16 vCPUs (AMD EPYC).", "Together these used 27 vCPU-minutes.", "Of these, the runs added for a study of the band edges with spin–orbit coupling (methods run: r²SCAN+SOC) used 13 vCPU-minutes.", "A calculation may also rest on runs that weren't added for it."]}}